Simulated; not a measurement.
{"formula": "Cs2Pb3", "space_group": "C2/c", "property": "spin–orbit splittings at the band edges", "method": {"name": "r²SCAN with spin–orbit coupling", "program": "dft", "known_error": "In our tests on 11 semiconductors with no atom heavier than tellurium, r²SCAN's split-off energies were typically 5% under the measured ones (in Carrier and Wei, arXiv:cond-mat/0403409), while its gaps are usually too narrow, and its spin splittings have had only one test against measurement (Sakano et al., arXiv:1205.3005)."}, "notes": ["The bands, and so the gap, were made self-consistent with spin–orbit coupling, with no atom moved.", "The crystal has an inversion, which with time reversal keeps every level twofold, so no band's spins are split.", "Coordinates of k are in the reciprocal axes of the conventional cell.", "The remaining notes are on the crystal's structure and ground state.", "Without spin–orbit coupling, the gap in r²SCAN of a compound of Pb, Bi or Po can be far wider than the real one, as it is in PbTe and Bi₂Te₃."], "values": {"r²SCAN_gap_without_the_coupling_eV": 0.14, "r²SCAN_gap_with_the_coupling_eV": 0.11, "valence_top_at": "near k = (0, 0.41, 0)", "conduction_bottom_at": "near k = (0.99, 0, −0.3)", "valence_spin_splitting_meV": 0, "valence_spin_splitting_coefficient_α_eV_Å": 0, "conduction_spin_splitting_meV": 0, "conduction_spin_splitting_coefficient_α_eV_Å": 0}, "structure": {"cell": {"a": 14.138, "b": 8.193, "c": 8.411, "beta": 108.42}, "sites": [["Cs", "8f", 0.1714, 0.0897, 0.1633], ["Pb", "4e", 0, 0.7221, 0.25], ["Pb", "8f", 0.0813, 0.4053, 0.4363]], "relaxed_in": "r²SCAN", "starting_structure": "a calculated one from the Alexandria database"}, "ground_state": {"method": "r²SCAN", "program": "dft", "energy_above_hull_meV_per_atom": 40, "magnetic_order": "none"}, "notes_on_the_results": {"notes": ["Without the coupling, neither edge is a threefold level that lies clear of the other bands, so no split-off energy is given."]}, "run_times": {"this_property": ["r²SCAN+SOC single point with band energies (10 atoms, 48 k-points, with a search for the band edges over many further k-points): 76 s on 16 vCPUs (Intel Xeon)."]}}